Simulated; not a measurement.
{"formula": "Na2Te", "space_group": "Fm-3m", "property": "relaxed structure and ground state", "method": {"name": "LAK", "program": "VASP 6.6.1", "in_general": "The crystal is relaxed with density functional theory in VASP, a plane-wave PAW code, using LAK, a meta-GGA functional, with spin. DFT starts from a learned potential's guess (PET-MAD or PET-OMat) where that lies near the starting structure, and from the starting structure too where the guess goes far. A few collinear magnetic orders are tried wherever a moment survives, and the relaxation keeps the starting symmetry unless such an order lowers it. All this is at 0 K, for perfectly ordered crystals, without zero-point energy, spin–orbit coupling, a Hubbard U or long-range dispersion forces. VASP gives the energies, forces and stresses, and our own optimiser moves the atoms and the cell, with the stress corrected for the finite cutoff.", "caveats": ["Spin–orbit coupling, which is left out, may narrow this gap. In our tests on 257 tellurides, pooled over methods from PBE and r²SCAN to hybrids and G₀W₀, it took 0.2 eV off the gap in the median, and up to 0.6."]}, "structure": {"cell": {"a": 7.276}, "sites": [["Na", "8c", 0.25, 0.25, 0.25], ["Te", "4a", 0, 0, 0]], "relaxed_in": "LAK", "starting_structure": "a measured one from the Crystallography Open Database", "before_relaxation": {"space_group": "Fm-3m", "cell": {"a": 7.331}, "sites": [["Na", "8c", 0.25, 0.25, 0.25], ["Te", "4a", 0, 0, 0]]}}, "values": {"volume_Å3_per_atom": 32.11, "density_g_per_cm3": 2.99, "formation_energy_eV_per_atom": -1.07, "band_gap_eV": 2.83, "least_direct_gap_eV": 2.83, "magnetic_order": "none"}, "measured": ["Measured at an unlisted temperature: a = 7.331 Å (Klemm et al., Zeitschrift für anorganische und allgemeine Chemie 241, 281, 1939; COD 1538741). Cells that old were often given in kX units, and so may be 0.2% too short. The relaxed volume is 2.2% smaller."], "notes_on_the_results": {"notes": ["Relaxed Na₂Te: space group Fm-3m, 3 atoms in the primitive cell, 32.11 Å³ per atom, 2.99 g/cm³", "Neighbours: Na has 4 Te at 3.15 Å [NaTe₄ tetrahedron]. Te has 8 Na at 3.15 Å [TeNa₈ cube]. The shortest Na–Na distance is 3.64 Å.", "Formation energy: −1.070 eV per atom, from bcc Na (space group Im-3m) and trigonal Te (space group P3_121).", "Magnetism: no moments survive from a start with parallel spins.", "Band gap (LAK): 2.83 eV, direct, at Γ. Spin–orbit coupling, which is left out, may narrow this gap. In our tests on 257 tellurides, pooled over methods from PBE and r²SCAN to hybrids and G₀W₀, it took 0.2 eV off the gap in the median, and up to 0.6."]}, "run_times": {"this_calculation": ["The learned potential PET-MAD, first guess at the structure, which DFT may not use (3 atoms): 10 s on 4 vCPUs (AMD EPYC).", "VASP, LAK single point, 2 runs (3 atoms): 39 s (4×4×4 k-mesh, spin-polarised, light settings) and 61 s (6×6×6 k-mesh) on 4 vCPUs (Intel Xeon).", "The learned potential PET-OMat, finite-difference Hessian to precondition DFT's relaxation (3 atoms): 12 s on 4 vCPUs (AMD EPYC).", "VASP, LAK relaxation (3 atoms, 4×4×4 k-mesh, 3 steps): 2.4 min on 4 vCPUs (Intel Xeon).", "VASP, LAK single point with band energies (3 atoms, 5×5×5 k-mesh, bands at 31 k-points): 1.9 min on 4 vCPUs (Intel Xeon).", "Together these used 25 vCPU-minutes."]}}